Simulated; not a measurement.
{"formula": "ScMg3Pd12", "space_group": "P4/mmm", "property": "Bader charges", "method": {"name": "r²SCAN, with Bader's analysis of the density", "program": "our DFT code", "known_error": "In our tests on over 100 crystals, our DFT code's and VASP's mean charges of an element differed by 0.01 e in the median, and by about 0.3 e at most, in perchlorates, where our DFT code's match a calculation with all the electrons."}, "notes": ["A Bader charge is not an oxidation state: in a salt it's usually smaller, and in an alloy it also counts how the atoms share the space.", "Our own script averages the atoms' charges, and gives any maximum of the density on a bond between two like atoms of a non-metal or metalloid to those atoms.", "Electrons between the atoms, as in an electride, count as an atom's unless the density has a maximum there."], "structure": {"cell": {"a": 3.951, "c": 15.708}, "sites": [["Sc", "1a", 0, 0, 0], ["Mg", "1b", 0, 0, 0.5], ["Mg", "2g", 0, 0, 0.2518], ["Pd", "1c", 0.5, 0.5, 0], ["Pd", "1d", 0.5, 0.5, 0.5], ["Pd", "2h", 0.5, 0.5, 0.2515], ["Pd", "4i", 0, 0.5, 0.1265], ["Pd", "4i", 0, 0.5, 0.3759]], "relaxed_in": "r²SCAN", "starting_structure": "a calculated one from the Alexandria database"}, "values": {"mean_charges_e": {"Sc": 1.67, "Mg": 1.62, "Pd": -0.54}, "mean_basin_volumes_Å3": {"Sc": 9.8, "Mg": 5.4, "Pd": 18.3}}, "ground_state": {"method": "r²SCAN", "program": "our DFT code", "energy_above_hull_meV_per_atom": 8, "magnetic_order": "none"}, "run_times": {"this_property": ["Our DFT code, r²SCAN single point with Bader charges (16 atoms, 864 k-points): 29 s on 16 vCPUs (Intel Xeon)."]}}